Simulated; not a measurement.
{"property": "XPS core-level shifts at a defect", "host": "SiGe, ordered as zinc blende (the real alloy is random)", "formula": "SiGe", "space_group": "F-43m", "defect": "Y on a site of Si", "symbol": "Y_Si(+1)", "charge": 1, "series": ["Core-level shifts of Y in SiGe, ordered as zinc blende (the real alloy is random)", "Core-level shifts of the host's atoms around a guest on a site of Si in SiGe, ordered as zinc blende (the real alloy is random)"], "method": "Every value is calculated by DFT, and not measured, in the plane-wave PAW program VASP 6.6.1. The cell has 216 sites, on a lattice from r²SCAN in our DFT code, with one mean-value k-point, a cutoff of 410 eV, a finer grid for the density than usual and the PAW files Ge_GW, Si_GW and Y_sv. The Ge that gets a hole has Ge_d_GW instead, whose d shell is in the valence, both with the hole and without, but not in the relaxation or the table of atoms. The start is the lowest state of this charge in an earlier search of many sites, shapes and spins, in r²SCAN and HSE06. Its relaxation is in the meta-GGA r²SCAN, as a closed shell. That state's bonds, charges and core levels are used to choose at most three atoms, within 5.5 Å of the defect. On that structure, r²SCAN, the screened hybrid HSE06 and the GGA PBEsol give each one's binding energy as the difference of two total energies (ΔSCF), without and with a whole core hole. Its electron leaves the cell, the valence electrons relax, and the atoms and the other core electrons are held. The hole has no spin, and there is no spin–orbit coupling. Such an energy holds a constant of the PAW file, so only its shift is given, from a reference in the same supercell. Our own code aligns each cell with the perfect one by its far atoms' core levels, and takes out the potential of a charged defect's images, as Kumagai and Oba's point charges (Phys. Rev. B 89, 195205) in the crystal's calculated static permittivity. Bader charges are from critic2, with the smooth valence density summed in the whole density's basins, so they can differ from all-electron ones. The warm-ups start from neutral atoms' density, which in a charged cell draws a harmless warning from VASP's mixer (BRMIX).", "definitions": "A positive shift is to a higher binding energy. It's that between two peaks of one sample, with one Fermi level, in the limit of few defects. A defect that moves the Fermi level also moves all the peaks together, which isn't counted. A charged defect's own potential is counted, with no screening by free carriers or by a nearby defect of the other sign. The initial-state part is from the Kohn–Sham core level in the ground state, and the screening part is the rest, which is negative where the electrons screen the hole better than at the reference. The final state is the one that an SCF with a closed shell reached, and there are no satellites, widths or intensities. Few atoms lie beside a dilute defect, so a shift doesn't show that its peak could be seen. A small v is a vacancy.", "lab_check": "This method missed its lab check, whose mark was a mean miss of 25%. On 36 shifts of a host's atom with one or two known bonds changed, r²SCAN's mean miss was 0.63 eV, or 56% of the measured shifts' mean size (59% in HSE06 and 52% in PBEsol). Of the 34 that were measured at 0.3 eV or more, it gave 33 the right sign and 1 almost no shift, but it gave the smaller shift of Si–H in silicon the wrong sign. All are lines of O, C, Si, Ge or As, so no metal's line was checked, and none was measured at a lone defect in a bulk crystal. They are of the same bond at a surface, at an interface or in a film, where its strain, screening and charge differ. Our shift was too large in 13 of the 14 where our defect was charged (mostly O–H), and too small in 15 of the 22 where it was neutral. On 6 shifts between two forms of a guest, mostly in heavily doped or implanted samples, r²SCAN's mean miss was 2.55 eV (89%), with every sign right. Most of that miss is from two shifts in SiO₂ between forms of opposite charge, which it made about 2.5 times too large.", "known_error": "In our tests in r²SCAN, a cell about twice as large moved 35 shifts at 16 charged defects by a mean 0.02 eV (1.5% of their mean size) and at most 0.08, and 12 shifts at 6 neutral ones by a mean 0.04 eV (6%) and at most 0.15, at a deep defect in silicon. A cutoff of 600 eV with harder PAW files for the light elements moved 20 shifts by a mean 0.01 eV (0.7%). Like atoms' core levels in the perfect cells differ by up to 0.04 eV, and mostly by under 0.01, so a shift of under 0.1 eV means little. Searching 47 defects again, with three times the random moves, found a state that was over 0.1 eV lower at 5 of their 154 stable charges (3%), all in oxides.", "notes": ["With one k-point, atoms that should be alike beside a deep defect in silicon can differ in their places and shifts, and the most shifted of them is the one given. This host's narrow gap probably gives it the same error."], "lines": [{"line": "Y 3d", "atom": "Y1", "which": "the defect's own Y", "neighbours_in_r²SCAN": "4 Ge at 2.70 to 2.86 Å and 4 Si at 3.41 to 3.42 Å", "against": "the line of Y_Si(-1) in the same crystal", "shift_eV": {"r²SCAN": 0.38, "HSE06": 0.37, "PBEsol": 0.36}, "agreement_between_methods": "The three methods agree on the sign. They span 0.02 eV, or 5% of their mean size.", "parts_in_r²SCAN_eV": {"initial_state": 0.43, "screening": -0.05}, "alignment_and_images_included_in_r²SCAN_eV": 0.35, "reference_sites_in_r²SCAN": [{"neighbours": "4 Ge at 2.79 to 2.91 Å and 3 Si at 3.26 to 3.33 Å", "Bader_charge_e": 1.7}], "shift_in_r²SCAN_in_a_cell_of_512_sites_eV": 0.32}, {"line": "Ge 2p", "atom": "Ge5", "which": "the Ge whose bonds the defect changes most, or one of several such, which is on or near a site of its own, 2.9 Å from the nearest part of the defect", "neighbours_in_r²SCAN": "3 Si at 2.40 to 2.41 Å and 1 Y at 2.86 Å", "against": "the line of Ge in the perfect crystal", "shift_eV": {"r²SCAN": -0.44, "HSE06": -0.44, "PBEsol": -0.38}, "agreement_between_methods": "The three methods agree on the sign. They span 0.06 eV, or 14% of their mean size.", "parts_in_r²SCAN_eV": {"initial_state": -0.41, "screening": -0.03}, "alignment_and_images_included_in_r²SCAN_eV": 0.18, "reference_sites_in_r²SCAN": [{"neighbours": "4 Si at 2.40 Å", "Bader_charge_e": -0.35}], "shift_in_r²SCAN_in_a_cell_of_512_sites_eV": -0.44}, {"line": "Ge 2p", "atom": "Ge11", "which": "of the Ge at and around the defect, the one with the largest initial-state shift, which is on or near a site of its own, 3.8 Å from the nearest part of the defect", "neighbours_in_r²SCAN": "4 Si at 2.39 to 2.43 Å", "against": "the line of Ge in the perfect crystal", "shift_eV": {"r²SCAN": 0.45, "HSE06": 0.48, "PBEsol": 0.4}, "agreement_between_methods": "The three methods agree on the sign. They span 0.08 eV, or 18% of their mean size.", "parts_in_r²SCAN_eV": {"initial_state": 0.49, "screening": -0.04}, "alignment_and_images_included_in_r²SCAN_eV": 0.18, "reference_sites_in_r²SCAN": [{"neighbours": "4 Si at 2.40 Å", "Bader_charge_e": -0.35}], "shift_in_r²SCAN_in_a_cell_of_512_sites_eV": 0.44}], "structure_in_r²SCAN": {"shape": "One Y lies 0.90 Å from a 4-fold site of Si, with 4 Ge at 2.70 to 2.86 Å and 4 Si at 3.41 to 3.42 Å.", "largest_force_eV_per_Å": 0.03, "triplet_above_the_closed_shell_at_this_structure_and_k_point_eV": 0.41, "nearest_and_most_shifted_atoms": {"columns": "atom, x, y and z (Å from the defect's middle), and initial-state shift (eV; Ge 2p, Si 2p and Y 3d) from its own site in the perfect crystal, or for one of the defect's own atoms from its reference. The initial-state shifts of Ge are rough here, with the d shell frozen, which has moved them by up to 0.6 eV, or more than their size", "rows": ["Y1 0.000 0.000 0.000 +0.43", "Ge2 -1.831 -1.842 -0.730 +0.23", "Ge3 1.841 1.828 -0.743 +0.24", "Ge4 -1.315 1.305 2.172 -0.38", "Ge5 1.311 -1.321 2.169 -0.41", "Si6 0.008 2.835 -1.902 +0.48", "Si7 -2.843 -0.020 -1.899 +0.48", "Si8 2.845 -0.006 -1.897 +0.48", "Si9 -0.008 -2.854 -1.893 +0.48", "Ge10 -1.367 1.355 -3.253 +0.54", "Ge11 1.362 -1.376 -3.249 +0.54", "Si12 -2.771 2.759 0.940 +0.07", "Si13 2.767 -2.779 0.942 +0.06", "Si14 2.910 2.897 1.018 +0.34", "Si15 -2.909 -2.923 1.017 +0.33", "Ge16 -1.402 4.158 -0.464 +0.25"]}, "references": {"Y_Si(-1)": "One Y lies 0.88 Å from a 4-fold site of Si, with 4 Ge at 2.79 to 2.91 Å and 3 Si at 3.26 to 3.33 Å. One Ge lies between the sites, with 3 Si at 2.42 to 2.43 Å, 1 Y at 2.91 Å and 3 Ge at 2.98 to 2.99 Å. A 4-fold site of Ge is empty, 1.53 Å from the Y and 1.38 Å from the Ge. Those two atoms are 2.91 Å apart."}, "primitive_cell_Å": ["2.7734 -2.7734 0.0000", "-2.7734 0.0000 -2.7734", "2.7734 2.7734 0.0000"], "supercell_matrix": [[3, 6, 3], [3, 0, 3], [3, 0, -3]], "nearest_image_Å": 16.6}, "run_times": ["r²SCAN relaxation in VASP, with core levels and a triplet's single point, 2 runs (216 atoms): 1,633 to 2,142 s each on 16 vCPUs (AMD EPYC, Intel Xeon).", "r²SCAN relaxation of the perfect cell in VASP, with core levels (216 atoms): 697 s on 16 vCPUs (AMD EPYC).", "r²SCAN single point in VASP, and its Bader charges in critic2, 3 runs (216 atoms): 677 to 1,172 s each on 16 vCPUs (AMD EPYC).", "r²SCAN single points without a core hole and with each, in VASP, from a semilocal warm-up, 5 runs (216 atoms): 882 to 3,378 s each on 16 vCPUs (AMD EPYC, Intel Xeon).", "HSE06 single point without a core hole, in VASP, from a semilocal warm-up, 6 runs (216 atoms): 1,631 to 2,255 s each on 16 vCPUs (AMD EPYC, Intel Xeon).", "HSE06 single point with a core hole, in VASP, from a semilocal warm-up, 5 runs (216 atoms): 1,538 to 3,018 s each on 16 vCPUs (AMD EPYC, Intel Xeon).", "PBEsol single points without a core hole and with each, in VASP, from a semilocal warm-up, 5 runs (216 atoms): 280 to 2,410 s each on 16 vCPUs (AMD EPYC, Intel Xeon).", "PBEsol single point without a core hole, in VASP, from a semilocal warm-up (216 atoms): 227 s on 16 vCPUs (Intel Xeon).", "r²SCAN relaxation in VASP, with core levels and a triplet's single point, 2 runs (512 atoms): 9,599 to 9,931 s each on 32 vCPUs (AMD EPYC).", "r²SCAN relaxation of the perfect cell in VASP, with core levels (512 atoms): 1,633 s on 32 vCPUs (Intel Xeon).", "r²SCAN single points without a core hole and with each, in VASP, from a semilocal warm-up, 5 runs (512 atoms): 3,145 to 11,190 s each on 32 vCPUs (AMD EPYC)."]}